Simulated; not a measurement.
{"formula": "Ba3Sn2Sb2", "space_group": "C2/m", "property": "effective masses", "method": {"name": "r²SCAN+rVV10 without spin–orbit coupling or phonons, as the bare bands' conductivity masses, averaged over each edge's carriers at 300 K", "program": "The DFT code and BoltzTraP2 26.3.1", "known_error": "Our tests don't cover masses that fail their checks, or that are from a gap under 0.1 eV."}, "caution": "Some of these results are doubtful; see the notes after them.", "structure": {"cell": {"a": 13.076, "b": 4.805, "c": 9.747, "beta": 120.39}, "sites": [["Ba", "2a", 0, 0, 0], ["Ba", "4i", 0.165, 0, 0.6199], ["Sn", "4i", 0.2906, 0, 0.1045], ["Sb", "4i", 0.4581, 0, 0.7012]], "relaxed_in": "r²SCAN+rVV10", "starting_structure": "a calculated one from the Alexandria database"}, "values": {"electron_mass_mₑ": null, "hole_mass_mₑ": null}, "ground_state": {"method": "r²SCAN+rVV10", "program": "dft", "energy_above_hull_meV_per_atom": 31, "magnetic_order": "none"}, "notes_on_the_results": {"notes": ["Carrier masses, by BoltzTraP2 on the DFT code's bands in r²SCAN+rVV10 without spin–orbit coupling, whose gap is 0.06 eV. They are averaged over the carriers in all of a band edge's valleys at 300 K, with one relaxation time. Below, k is in the reciprocal axes of the conventional cell. The figures in these notes are only a guide, and aren't given as values.", "Electrons, whose edge lies at the zone-boundary point k = (1, 0, −0.5): 0.067 mₑ normal to the ab plane, 0.095 along b and 1.53 along a, with a harmonic mean of 0.12. Their density-of-states mass, with all bands and valleys, is 0.15 mₑ. At the edge's own wavevector, the next band lies 0.63 eV higher. Among the states within 0.1 eV of the edge, that vertical distance falls to about 0.53 eV.", "Holes, whose edge lies at a point near k = (0.75, 0, −0.43): 0.20 mₑ at 2° from the normal to the ab plane, 0.27 along b and 1.06 at 2° from a, with a harmonic mean of 0.31. Their band comes within 0.02 eV of that edge at the zone-boundary point k = (1, 0, −0.5), where the gap counts as direct. Their density-of-states mass, with all bands and valleys, is 0.89 mₑ. At the edge's own wavevector, the next band lies 0.13 eV lower. Among the states within 0.1 eV of the edge, that vertical distance falls to zero.", "With a gap under 0.1 eV the masses are unsure, since a slight error in the levels could close it, or change a light mass greatly.", "The remaining notes are on the crystal's structure and ground state.", "In r²SCAN+rVV10, a gap as narrow as this crystal's is often half the real one, or less."]}, "run_times": {"this_property": ["r²SCAN+rVV10 single point with band energies, 6 runs (7 atoms, 108 k-points): from 5 s (bands at 58 k-points) to 17 s (bands at 320 k-points) on 16 vCPUs (AMD EPYC), summing to 64 s.", "r²SCAN+rVV10 single point with band energies (7 atoms, 108 k-points, bands at 1 k-point): 9 s on 4 vCPUs (AMD EPYC).", "BoltzTraP2, band interpolation and Boltzmann transport (7 atoms, 4 bands, 752 irreducible k-points): 21 s on 4 vCPUs (AMD EPYC).", "Together these used 19 vCPU-minutes."]}}